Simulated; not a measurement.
{"property": "core-level binding energies and their shifts (XPS)", "surface": "hydroxylated monoclinic ZrO₂(-111), with 4.5 bridging OH per nm²", "species": "ZrCp(NMe2)3 ((cyclopentadienyl)tris(dimethylamido)zirconium), adsorbed whole. Its Zr is bonded to 2 O of the surface; 2 of its N are each bonded to 1 Zr of the surface. Within the adsorbate 3 Zr–C bonds opened. Within the slab 1 Zr–O bond opened.", "structure_from": "r²SCAN+rVV10 in our DFT code relaxed it, after a search with a learned potential. It's the lowest structure found in which the adsorbate stays whole, and its reactions, which may lead lower, weren't searched for. In that functional it lies at -1.86 eV from the clean slab and the free adsorbate.", "series": ["Core levels after adsorption of compounds of Zr on hydroxylated monoclinic ZrO₂(-111), with 4.5 bridging OH per nm², changing the ligands", "Core levels after adsorption of ZrCp(NMe2)3 on hydroxylated crystalline oxides, changing the oxide", "Core levels after adsorption of ZrCp(NMe2)3 on monoclinic ZrO₂(-111), changing how the surface is ended"], "slab": "The slab was cut from the bulk crystal, with 3 trilayers, of which the lowest is held. Water was split on it, at places that were sought with the learned potential PET-MAD and ranked in r²SCAN+rVV10. Its back has the same ending, which is held too. Here its cell has 35 H, 78 O, 37 Zr, 11 C and 3 N in all, on 1.33 nm², which makes 0.75 of the added species per nm². Every OH bridges two Zr, whereas half of those on the like face of HfO₂ are terminal, so the two differ in their sites as well as their cation.", "definition": "A binding energy is the energy that takes one electron out of that atom's core shell, with the other electrons relaxed and the nuclei held, as in the main line of an X-ray photoelectron spectrum (XPS). It counts from the clean face's vacuum level, with the substrate's own lines held where they are on the clean face, as spectra are aligned in practice. A measured spectrum counts from the sample's Fermi level, and so lies several eV lower, so it's the distances between the lines here, the substrate's included, that compare with one. A shift is this line less the other, so that a positive one is a higher binding energy. Its initial-state part is the change in the depth of the shell's Kohn–Sham level without a hole, and its final-state part is the rest, which is negative where the hole is better screened. Satellites, multiplets and vibrations are left out.", "method": "Plane-wave PAW DFT in VASP 6.6.1, in r²SCAN, HSE06 and PBEsol, all on that one structure, with a cutoff of 450 eV, real-space projectors, Gaussian smearing of 0.05 eV, the Γ point, and the Coulomb kernel cut off across the vacuum. The PAW files are H, O, Zr_sv, C and N_GW. Each energy is the difference of two self-consistent total energies, with and without the hole (ΔSCF). The hole is spherical and has no spin, and the rest of the core is frozen. The runs have no spin. The electron leaves the slab. Our own classical correction turns the thin slab, with a hole in every cell, into a thick solid with one hole. It treats the hole as a charge in a layered dielectric (after Komsa and Pasquarello, Phys. Rev. Lett. 110, 095505, 2013), whose permittivity is the slab's own answer to a field in r²SCAN. With a hole the bands' fillings are held, with few or no empty bands, so VASP's warnings of too few bands and of their order are expected. The energy is minimised until a step gains under 3 meV, or for at most 16 steps (twice, if those still gain over 30), in PBEsol from the ground state's orbitals, and then in each other functional from the last one's. That aims at the state which grows out of the ground state, though where the hole pulls an empty level down, electrons can drift into it. Charges are Bader's, from critic2, and count the hole's own. They're only a rough guide to a shift, since a hole makes its atom's basin swell, and the border between two atoms of one element moves easily. So a species' gain of Bader electrons overstates what the hole draws from the slab, most of all where its atom is bonded to the surface. A bond here is a distance within about 0.4 Å of the sum of two covalent radii.", "scale": "The calculation gives only differences, so each functional is made to match one measured line of each element, which no shift depends on: Zr 3d5/2 at 178.8 eV from the Fermi level in zirconium (as given by the X-Ray Data Booklet), with HSE06 made to match r²SCAN on ZrCl4 gas instead; N 1s at 405.52 eV in NH3 gas (as given by Jana and Herbert, 2023); C 1s at 290.84 eV in CH4 gas (as given by Wang and Chong, 2025); O 1s at 539.9 eV in H2O gas (as given by Ozaki et al., 2016). ", "known_errors": "Our lab check was on OH, water and small molecules on oxides, half of them on TiO₂. r²SCAN missed 14 measured shifts between two lines of one element in one sample by 0.30 eV on average, or 11% of their mean size (HSE06 by 0.31 eV and PBEsol by 0.29 eV), and by 1.1 at most, and had the right sign in 14 of the 14 of 0.2 eV or more. It missed 4 distances between lines of unlike elements by 0.34 eV on average, or 0.16% (HSE06 by 0.26 eV and PBEsol by 0.53 eV), and by 0.5 at most. That met our own marks. It had no case like this one, with such a species on this sort of substrate, so these values' errors may be larger. A transition metal's own line in a compound is less sure: r²SCAN missed 6 measured shifts of Ti, Cr, Fe and Co between gases by 0.45 eV on average, or 18% (HSE06 by 0.30 eV). The scale of Zr is set in a metallic crystal, and carries over to other materials less well. On such scales r²SCAN's binding energies of gases were off from measurements by -0.1 to +0.1 eV for Sn, -1.2 to -0.3 eV for Ti, -1.1 to -0.3 eV for Cr, +0.3 to +0.4 eV for Fe and +0.2 to +0.9 eV for Co (at most 0.3%), and no other element was tested. A distance between such a line and another element's has that error too, and shifts between like compounds should be surer. On the molecules by which we chose the PAW files, r²SCAN's shifts differed on average from those of all-electron PySCF, whose whole core relaxes, by 0.05 eV for Zr (2%; 4 molecules; 0.05 eV in the final-state part alone), 0.04 eV for N (1%; 8 molecules; 0.02 eV in the final-state part alone), 0.05 eV for C (1%; 10 molecules; 0.03 eV in the final-state part alone) and 0.03 eV for O (2%; 8 molecules; 0.05 eV in the final-state part alone). In tests on a few insulators and semiconductors, a line moved by 0.03 eV on average and 0.16 at most with the holes twice as far apart, at the same coverage (21 holes, in PBEsol); by 0.03 eV on average and 0.10 at most with a thicker slab (9 holes, in PBEsol); by 0.01 eV on average and 0.08 at most with a finer k-mesh (15 holes, in PBEsol); by 0.03 eV on average and 0.13 at most with a cutoff of 600 eV and exact projectors (9 holes, in r²SCAN). Between our thin slabs of one compound, the distance of the substrate's own lines from each other varies by up to about 0.4 eV (0.7 in SrTiO₃). No shift of a surface species from a free molecule was checked against measurements, and such a one also has the error of the face's vacuum level. The lines are for this coverage, and include the field of the species in the other cells. In three PBEsol tests outside metals, a quarter of the coverage moved a line by 0.14 to 0.37 eV, or 14 to 27% of the species' change to the vacuum level. A line also depends on its structure: bonds 0.02 Å shorter moved one molecule's Hf 4f by 0.22 eV.", "doubts_on_the_structure": ["It counts as whole, but has 3 Zr–C bonds stretched by over 18%, and so has gone part of the way to a reaction."], "substrate": {"about": "Its own lines are of a hole on one atom near the clean slab's middle, which is only 5 Å under its outermost atoms, moved by their initial-state shifts to the mean of that element's atoms there.", "binding_energy_eV": {"Zr 3d5/2": {"r²SCAN": 186.1, "HSE06": 186.12, "PBEsol": 185.78}, "O 1s": {"r²SCAN": 534.66, "HSE06": 534.63, "PBEsol": 534.83}}, "standard_deviation_of_those_atoms'_levels_in_r²SCAN_eV": {"Zr": 0.05, "O": 0.22}, "electronic_permittivity_in_the_slab's_middle_in_r²SCAN": 4.9, "change_of_the_vacuum_level_from_the_clean_face's_in_r²SCAN_eV": 0.14}, "lines": [{"line": "Zr 3d5/2", "atom": "Zr1", "which_is": "Zr in ZrCp(NMe2)3, bonded to 3 N and 2 C, and to 2 O of the surface", "atoms_like_it_with_itself": 1, "bond_lengths_ang": {"N": [2.13, 2.18, 2.25], "C": [2.61, 2.84], "surface O": [2.11, 2.39]}, "height_over_the_clean_face's_outermost_heavy_atom_ang": 1.5, "binding_energy_eV": {"r²SCAN": 185.69, "HSE06": 185.72, "PBEsol": 185.38}, "shifts": [{"from": "the substrate's own line", "eV": {"r²SCAN": -0.41, "HSE06": -0.4, "PBEsol": -0.41}, "initial-state_part_in_r²SCAN_eV": -0.06, "final-state_part_in_r²SCAN_eV": -0.35}, {"from": "free ZrCp(NMe2)3's Zr bonded to 3 N and 5 C", "eV": {"r²SCAN": 0.23, "HSE06": 0.33, "PBEsol": 0.19}, "initial-state_part_in_r²SCAN_eV": 1.31, "final-state_part_in_r²SCAN_eV": -1.08}], "in_r²SCAN": {"bader_charge_without_and_with_the_hole_e": [2.45, 2.32], "species'_gain_of_bader_electrons_with_the_hole": 0.28, "correction_for_the_hole's_images_already_included_eV": 2.8}}, {"line": "N 1s", "atom": "N2", "which_is": "N in ZrCp(NMe2)3, bonded to 2 C and Zr, and to Zr of the surface", "atoms_like_it_with_itself": 2, "bond_lengths_ang": {"C": [1.48, 1.48], "Zr": [2.25], "surface Zr": [2.43]}, "height_over_the_clean_face's_outermost_heavy_atom_ang": 1.1, "binding_energy_eV": {"r²SCAN": 402.48, "HSE06": 402.56, "PBEsol": 402.66}, "shifts": [{"from": "free ZrCp(NMe2)3's N bonded to 2 C and Zr (the mean of 3 such atoms, at 402.79 eV in r²SCAN, which lie from 402.59 to 402.92)", "eV": {"r²SCAN": -0.31, "HSE06": -0.25, "PBEsol": -0.33}, "initial-state_part_in_r²SCAN_eV": 0.79, "final-state_part_in_r²SCAN_eV": -1.1}], "in_r²SCAN": {"bader_charge_without_and_with_the_hole_e": [-1.27, -1.2], "species'_gain_of_bader_electrons_with_the_hole": 0.19, "range_of_the_like_atoms'_initial-state_shifts_from_this_one_eV": [0.0, 0.06], "correction_for_the_hole's_images_already_included_eV": 2.71}}, {"line": "C 1s", "atom": "C3", "which_is": "C in ZrCp(NMe2)3, bonded to 3 H and N", "atoms_like_it_with_itself": 6, "bond_lengths_ang": {"H": [1.09, 1.09, 1.09], "N": [1.47]}, "height_over_the_clean_face's_outermost_heavy_atom_ang": 1.4, "binding_energy_eV": {"r²SCAN": 289.67, "HSE06": 289.7, "PBEsol": 289.63}, "shifts": [{"from": "free ZrCp(NMe2)3's C bonded to 3 H and N", "eV": {"r²SCAN": -1.14, "HSE06": -1.11, "PBEsol": -1.17}, "initial-state_part_in_r²SCAN_eV": 0.15, "final-state_part_in_r²SCAN_eV": -1.29}], "in_r²SCAN": {"bader_charge_without_and_with_the_hole_e": [0.29, -0.82], "species'_gain_of_bader_electrons_with_the_hole": 0.14, "range_of_the_like_atoms'_initial-state_shifts_from_this_one_eV": [-0.19, 0.24], "correction_for_the_hole's_images_already_included_eV": 2.71}}, {"line": "N 1s", "atom": "N4", "which_is": "N in ZrCp(NMe2)3, bonded to 2 C and Zr", "atoms_like_it_with_itself": 1, "bond_lengths_ang": {"C": [1.45, 1.45], "Zr": [2.13]}, "height_over_the_clean_face's_outermost_heavy_atom_ang": 3.4, "binding_energy_eV": {"r²SCAN": 401.9, "HSE06": 401.94, "PBEsol": 402.12}, "shifts": [{"from": "free ZrCp(NMe2)3's N bonded to 2 C and Zr (the mean of 3 such atoms, at 402.79 eV in r²SCAN, which lie from 402.59 to 402.92)", "eV": {"HSE06": -0.87, "PBEsol": -0.87}, "initial-state_part_in_r²SCAN_eV": 0.01, "final-state_part_in_r²SCAN_eV": -0.9}], "in_r²SCAN": {"bader_charge_without_and_with_the_hole_e": [-1.26, -1.2], "species'_gain_of_bader_electrons_with_the_hole": 0.2, "correction_for_the_hole's_images_already_included_eV": 2.96}}, {"line": "C 1s", "atom": "C5", "which_is": "C in ZrCp(NMe2)3, bonded to H, 2 C and Zr", "atoms_like_it_with_itself": 2, "bond_lengths_ang": {"H": [1.08], "C": [1.4, 1.43], "Zr": [2.84]}, "height_over_the_clean_face's_outermost_heavy_atom_ang": 3.3, "binding_energy_eV": {"r²SCAN": 288.28, "HSE06": 288.32, "PBEsol": 288.41}, "shifts": [{"from": "free ZrCp(NMe2)3's C bonded to H, 2 C and Zr", "eV": {"r²SCAN": -1.54, "HSE06": -1.61, "PBEsol": -1.48}, "initial-state_part_in_r²SCAN_eV": -0.55, "final-state_part_in_r²SCAN_eV": -0.99}], "in_r²SCAN": {"bader_charge_without_and_with_the_hole_e": [-0.18, -1.27], "species'_gain_of_bader_electrons_with_the_hole": 0.15, "correction_for_the_hole's_images_already_included_eV": 2.89}}, {"line": "C 1s", "atom": "C6", "which_is": "C in ZrCp(NMe2)3, bonded to H and 2 C", "atoms_like_it_with_itself": 3, "bond_lengths_ang": {"H": [1.08], "C": [1.4, 1.42]}, "height_over_the_clean_face's_outermost_heavy_atom_ang": 2.5, "binding_energy_eV": {"r²SCAN": 288.24, "HSE06": 288.27, "PBEsol": 288.35}, "shifts": [{"from": "free ZrCp(NMe2)3's C bonded to H, 2 C and Zr", "eV": {"r²SCAN": -1.6, "HSE06": -1.69, "PBEsol": -1.56}, "initial-state_part_in_r²SCAN_eV": -0.56, "final-state_part_in_r²SCAN_eV": -1.04}], "in_r²SCAN": {"bader_charge_without_and_with_the_hole_e": [-0.11, -1.26], "species'_gain_of_bader_electrons_with_the_hole": 0.14, "range_of_the_like_atoms'_initial-state_shifts_from_this_one_eV": [-0.05, 0.07], "correction_for_the_hole's_images_already_included_eV": 2.85}}, {"line": "Zr 3d5/2", "atom": "Zr7", "which_is": "surface Zr bonded to 6 O, and to N of the species", "atoms_like_it_with_itself": 2, "bond_lengths_ang": {"O": [2.08, 2.09, 2.1, 2.2, 2.2, 2.29], "species N": [2.55]}, "height_over_the_clean_face's_outermost_heavy_atom_ang": -1.5, "binding_energy_eV": {"r²SCAN": 186.06, "HSE06": 186.11, "PBEsol": 185.73}, "shifts": [{"from": "the substrate's own line", "eV": {"r²SCAN": -0.05, "HSE06": -0.02, "PBEsol": -0.05}, "initial-state_part_in_r²SCAN_eV": 0.02, "final-state_part_in_r²SCAN_eV": -0.07}], "in_r²SCAN": {"bader_charge_without_and_with_the_hole_e": [2.64, 2.66], "range_of_the_like_atoms'_initial-state_shifts_from_this_one_eV": [0.0, 0.2], "correction_for_the_hole's_images_already_included_eV": 2.49}}, {"line": "O 1s", "atom": "O8", "which_is": "surface O bonded to 3 Zr, and to Zr of the species", "atoms_like_it_with_itself": 1, "bond_lengths_ang": {"Zr": [2.2, 2.23, 2.31], "species Zr": [2.39]}, "height_over_the_clean_face's_outermost_heavy_atom_ang": -0.8, "binding_energy_eV": {"r²SCAN": 534.38, "HSE06": 534.4, "PBEsol": 534.54}, "shifts": [{"from": "the substrate's own line", "eV": {"r²SCAN": -0.28, "HSE06": -0.24, "PBEsol": -0.28}, "initial-state_part_in_r²SCAN_eV": -0.12, "final-state_part_in_r²SCAN_eV": -0.16}], "in_r²SCAN": {"bader_charge_without_and_with_the_hole_e": [-1.36, -0.84], "correction_for_the_hole's_images_already_included_eV": 2.54}}, {"line": "O 1s", "atom": "O9", "which_is": "surface O bonded to H and Zr, and to Zr of the species", "atoms_like_it_with_itself": 1, "bond_lengths_ang": {"H": [0.98], "Zr": [2.11], "species Zr": [2.11]}, "height_over_the_clean_face's_outermost_heavy_atom_ang": 0.4, "binding_energy_eV": {"r²SCAN": 535.91, "HSE06": 535.9, "PBEsol": 535.94}, "shifts": [{"from": "the substrate's own line", "eV": {"r²SCAN": 1.25, "HSE06": 1.27, "PBEsol": 1.11}, "initial-state_part_in_r²SCAN_eV": 0.57, "final-state_part_in_r²SCAN_eV": 0.68}], "in_r²SCAN": {"bader_charge_without_and_with_the_hole_e": [-1.33, -0.98], "correction_for_the_hole's_images_already_included_eV": 2.67}}], "agreement_of_the_functionals": {"shifts_whose_sign_they_agree_on": 9, "shifts_whose_sign_they_disagree_on": 0, "other_shifts_within_0.1_eV_of_zero_in_one_or_more": 1, "their_mean_span": "0.08 eV, or 11% of the shifts' mean size"}, "clean_face's_top_atoms'_binding_energies_in_r²SCAN_eV": ["O bonded to H and 2 Zr, 0.0 Å deep: 535.68", "O bonded to H and 2 Zr, 0.3 Å deep: 536.22", "Zr bonded to 7 O, 1.2 Å deep: 186.55", "O bonded to 3 Zr, 1.2 Å deep: 534.07", "Zr bonded to 6 O, 1.7 Å deep: 185.88", "O bonded to 4 Zr, 2.6 Å deep: 534.58", "Zr bonded to 7 O, 2.0 Å deep: 186.24", "O bonded to 3 Zr, 1.8 Å deep: 534.34", "O bonded to 3 Zr, 2.8 Å deep: 534.17"], "structure": {"about": "In Å, with z along the outward normal. The atoms with lines are numbered, and the rest of the species and the slab's nearest atoms follow.", "cell_ang": [[11.97, 0.0, 0.0], [-4.981, 11.115, 0.0], [0.0, 0.0, 26.0]], "atoms": ["Zr1 0.00 0.00 0.00", "N2 0.70 2.11 -0.39", "C3 2.38 -1.80 -0.18", "N4 0.91 0.18 1.91", "C5 -2.20 0.32 1.77", "C6 -2.88 -1.71 0.94", "Zr7 0.88 -1.95 -3.00", "O8 0.41 0.10 -2.35", "O9 -1.76 0.33 -1.12", "C -1.81 -1.04 1.58", "C -3.90 -0.78 0.71", "C -3.48 0.48 1.22", "H -1.66 1.06 2.34", "H -1.00 -1.54 2.10", "H -2.94 -2.77 0.76", "H -4.87 -0.98 0.27", "H -4.05 1.40 1.19", "C 0.80 1.33 2.80", "C 1.31 -0.93 2.76", "H 0.18 1.09 3.68", "H 1.78 1.64 3.18", "H 0.35 2.19 2.32", "H 0.63 -1.04 3.62", "H 2.32 -0.78 3.17", "H 1.31 -1.88 2.23", "C 1.89 2.67 0.28", "C -0.46 2.98 -0.08", "H 2.42 3.38 -0.37", "H 1.62 3.21 1.19", "H 2.58 1.87 0.58", "H -0.78 2.88 0.97", "H -0.21 4.03 -0.24", "H -1.32 2.74 -0.70", "N 0.94 -1.92 -0.45", "C 0.44 -3.16 0.12", "H 2.92 -2.64 -0.64", "H 2.62 -1.82 0.88", "H 2.77 -0.87 -0.61", "H 0.97 -4.02 -0.32", "H 0.62 -3.23 1.20", "H -0.62 -3.28 -0.06", "H -2.61 0.33 -0.63", "H -2.92 -2.15 -1.16", "H 4.67 -1.32 -1.15", "O -0.41 -3.51 -2.53", "O 2.86 -1.35 -3.24", "O 0.85 -2.33 -5.06", "Zr -1.69 0.49 -3.22", "H 3.64 1.59 -1.25", "O 2.11 -3.75 -2.72", "Zr 1.34 2.08 -2.73", "O -1.20 -1.45 -3.84", "O 3.10 1.05 -1.83", "O 0.28 3.94 -2.52", "O 5.06 -2.10 -1.56", "O 2.80 3.67 -2.75", "H -1.88 -5.06 -1.16", "H 2.81 -5.66 -1.33", "O -3.33 -2.66 -1.88", "O -0.42 2.04 -4.03", "O 2.31 -6.33 -1.81", "O -3.66 -0.09 -3.00", "O -2.79 2.33 -3.13", "Zr 0.57 -5.40 -2.80", "Zr 4.04 -3.15 -3.27"]}, "run_times": ["the ground state of a slab in VASP, in PBEsol and then r²SCAN and then HSE06, with its answer to a field (164 atoms): 3,579 s on 16 vCPUs (Intel Xeon).", "a core hole of a slab in VASP, in PBEsol and then r²SCAN and then HSE06, 9 runs (164 atoms): 1,735 to 3,075 s each on 16 vCPUs (AMD EPYC, Intel Xeon)."]}